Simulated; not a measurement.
{"formula": "Bi2Fe3.5Al0.5O9", "space_group": "Pbam", "property": "random alloy", "of": {"alloy": "Bi2(Fe1-xAlx)4O9", "x": 0.125}, "method": {"name": "r²SCAN+U (U = 2.5 eV on Fe) on a special quasirandom cell of 60 atoms, at 0 K and without the entropy of mixing; the gap is HSE06's without spin–orbit coupling, from that cell's highest filled level to its lowest empty one", "program": "The DFT code, and icet 4.0 for the arrangement", "known_error": "In our tests on 44 magnetic insulators of 3d metals, HSE06 missed the measured gap, mostly an edge of absorption, by 0.7 eV on average, and was usually too wide."}, "notes": ["The gap is that of one small arrangement, whose outermost levels may lie on a few atoms, so it can differ in a larger cell.", "In our tests two codes' mixing energies differed by up to 1.3 meV per atom, which here would be 0.04 eV in the interaction parameter.", "r²SCAN+U can choose the wrong magnetic order for an end member, or give one to a crystal that really has none.", "Spin–orbit coupling is left out, which may narrow the gap.", "The cell holds only 2 Al atoms, so it is a rough stand-in for a random alloy.", "The distances are means over each shared site's 4 or 6 nearest atoms.", "Al could take 2 kinds of site, and which it prefers wasn't sought.", "The formation energy is relative to rhombohedral Bi, Fe's fitted energy, fcc Al and O₂'s fitted energy."], "values": {"band_gap_eV": 3.56, "mixing_energy_meV_per_atom": 3.8, "interaction_parameter_eV_per_shared_site": 0.131, "formation_energy_eV_per_atom": -1.733, "net_spin_moment_μB_per_atom": 0.0, "mean_sizes_of_spin_moments_in_atomic_spheres_μB": {"Fe": 3.82, "O": 0.06}, "density_g_per_cm3": 6.34, "volume_Å3_per_atom": 13.45, "volume_above_vegards_law_percent": 0.0, "mean_nearest_neighbour_distances_Å": {"Fe–O": 1.96, "Al–O": 1.86}}, "structure": {"cell": {"a": 7.997, "b": 8.419, "c": 5.994}, "sites": [["Bi", "4g", 0.1785, 0.3258, 0], [{"Fe": 0.875, "Al": 0.125}, "4e", 0, 0, 0.2593], [{"Fe": 0.875, "Al": 0.125}, "4h", 0.1477, 0.6636, 0.5], ["O", "2d", 0, 0.5, 0.5], ["O", "4g", 0.1493, 0.0692, 0], ["O", "4h", 0.1342, 0.0925, 0.5], ["O", "8i", 0.1302, 0.7939, 0.2428]], "relaxed_in": "r²SCAN+U", "starting_structure": "one between the relaxed Bi2Fe4O9 and Bi2Al4O9, both begun in the structure of Bi2Fe4O9, which is a measured one from the Crystallography Open Database"}, "ground_state": {"method": "r²SCAN+U", "program": "dft", "energy_above_hull_meV_per_atom": 4}, "notes_on_the_results": {"notes": ["The cell's spins were started in the antiferromagnetic order that was found for Bi2Fe4O9. No other start was tried, so a lower state may exist, and a real alloy's spins may be disordered. The mixing energy is taken from each end member's own lowest state, which for Bi2Al4O9 has no moments.", "The structure is the supercell's average, in Bi2Fe4O9's symmetry, and the atoms lie up to 0.14 Å from its sites. A learned potential took the relaxation's first steps, and DFT finished it."]}, "run_times": {"this_property": ["The learned potential PET-OMat, first guess at the structure, which DFT may not use (30 atoms): 10 s on 4 vCPUs (AMD EPYC).", "r²SCAN+U single point, 11 runs (30 atoms): from 11 s (24 k-points, light settings) to 37 s (24 k-points, spin-polarised) on 4 vCPUs (AMD EPYC), summing to 4.1 min.", "r²SCAN+U single point, 43 runs (spin-polarised): from 5 s (30 atoms, 36 k-points, light settings) to 72 s (60 atoms, 54 k-points) on 16 vCPUs, summing to 9.6 min.", "r²SCAN+U relaxation, 5 runs (spin-polarised): from 14 s (30 atoms, 16 k-points, 6 steps) to 1.8 min (60 atoms, 16 k-points, 7 steps) on 16 vCPUs, summing to 4.0 min.", "r²SCAN+U single point with band energies, 2 runs (60 atoms, 54 k-points, spin-polarised): 1.7 min (bands at 26 k-points) and 5.0 min (bands at 40 k-points) on 16 vCPUs.", "r²SCAN+U single point with band energies (60 atoms, 8 k-points, bands at 10 k-points, spin-polarised): 4 s on one H100 GPU.", "r²SCAN+U+SOC single point with band energies (60 atoms, 8 k-points, bands at 10 k-points): 12 min on 32 vCPUs (AMD EPYC).", "The learned potential PET-MAD, first guess at the structure, which DFT may not use (30 atoms): 8 s on 4 vCPUs (AMD EPYC).", "r²SCAN single point (30 atoms, 24 k-points, spin-polarised): 23 s on 4 vCPUs (AMD EPYC).", "r²SCAN single point (30 atoms, 120 k-points): 10 s on 16 vCPUs (AMD EPYC).", "r²SCAN relaxation (30 atoms, 24 k-points, 5 steps): 11 s on 16 vCPUs (AMD EPYC).", "r²SCAN single point with band energies, 3 runs (30 atoms, 120 k-points): from 12 s (bands at 13 k-points) to 17 s (bands at 55 k-points) on 16 vCPUs (AMD EPYC), summing to 42 s.", "The learned potential PET-OMat, relaxations of the shaken end members, with the choice of their supercell (60 atoms): 77 s on 4 vCPUs (AMD EPYC).", "icet and the learned potential PET-OMat, search for a special quasirandom structure, and its relaxation to start DFT from (60 atoms): 82 s on 4 vCPUs (AMD EPYC).", "r²SCAN+U relaxation (60 atoms, 18 k-points, spin-polarised, 6 steps): 2.2 min on 16 vCPUs (AMD EPYC).", "r²SCAN+U single point (60 atoms, 60 k-points, spin-polarised): 3.4 min on 16 vCPUs (AMD EPYC).", "r²SCAN+U single point with band energies, 2 runs (60 atoms, 60 k-points, spin-polarised): 4.4 min (bands at 42 k-points) and 6.1 min (bands at 69 k-points) on 16 vCPUs (AMD EPYC).", "HSE06 single point with band energies (60 atoms, 8 k-points, bands at 1 k-point, spin-polarised): 2.1 min on 32 vCPUs (AMD EPYC).", "Together these used 18 vCPU-hours and 4 s of an H100.", "Of these, the runs added for a random alloy's supercell (methods run: a learned potential, r²SCAN+U, r²SCAN, HSE06) used 12 vCPU-hours.", "A calculation may also rest on runs that weren't added for it.", "Its runs, timed or not, include those on its pure end members."]}}